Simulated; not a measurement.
{"conductor": "Ag (fcc)", "space_group": "Fm-3m (225)", "shape": "a free-standing wire along [110]", "atoms_in_the_bare_cut's_repeat": "Ag23", "nominal_diameter_nm_at_r²SCAN's_lattice": 1.32, "series": ["The wires of Ag (fcc) along [110]", "Conductors' bare wires of about 1.25 nm in diameter"], "about": "The ballistic conductance counts the channels that are open along the current, with the atoms at rest. It's the most that this perfect periodic structure could pass, with ideal contacts, and isn't a resistivity: a real line conducts far less once it's longer than a mean free path, and roughness can scatter its surface's states most.", "method": "Plane-wave PAW DFT in VASP, in r²SCAN, PBEsol, RPBE and PBEsol+SOC, at 450 eV, with the datasets Ag, about 11 Å of vacuum and no dipole correction. The structure is r²SCAN's, and in PBEsol and RPBE it's scaled evenly to that method's own bulk volume, without being relaxed again. PBEsol+SOC adds spin–orbit coupling to PBEsol's converged potential, without further self-consistency. The self-consistent run, which gives the work function, has a Gaussian smearing of 0.06 eV, and k-points that span 60 Å or more. In its fixed potential we took the bands and their slopes at 56 k-points in r²SCAN, on a mesh that is 3 times as fine near the Fermi level. Our own script then continued each level linearly across its cell of that mesh, found the chemical potential at 300 K, and averaged the number of open channels over the electrons' energies. The bulk's values are calculated likewise, along the same direction. The nominal diameter and cross-section are those of a cylinder that holds the conductor's atoms at the bulk's mean volume for an atom. The excess energy is at 0 K, over as much of the bulk crystal as its atoms make. 1 fΩ m² is 10⁻¹⁵ Ω m², and one quantum is 77.5 µS.", "structure_found_by": "Of the round cuts of about this diameter through the crystal, we took the one that breaks the fewest bonds for its girth, by a count of bonds and not by DFT. It keeps r²SCAN's bulk lattice along its axis, in the shortest repeat. PBEsol relaxed all its atoms, both as cut and from a shaken start with no symmetry. The shaken one ended no lower, to within 8 meV, so r²SCAN then relaxed the other. Longer repeats and other packings weren't searched, so it needn't be the lowest form, and a real wire might reconstruct or break up. r²SCAN's relaxation has 0.1 eV of smearing, and k-points that span 40 Å or more. With those it also tried a start with parallel moments and one with mixed signs. No moment of 0.1 μB stayed that lowers the cell by 3 meV, so the final runs start with no spin. r²SCAN was also searched again with its final run's settings, from parallel and mixed moments, and the lowest settled state is taken if it's over 3 meV lower, in that method alone and with no further relaxation.", "tests": "Our sums gave free electrons' exact conductance within 1% in one, two and three dimensions, but they can miscount at a node or a small gap, usually upwards, unless the mesh there is very fine. Several metals' bulk conductances are within about 1% of those that a second code, our DFT code, gave by another method, and CoSi's and CuAl2's within 3%. A finer mesh moved most tested bulks' by at most about 1%. In six wires, of Cu, Ru, Mo, NiAl, CoSi and NbAs, a cutoff of 600 eV, 5 Å more vacuum or denser k-points in the self-consistent run moved r²SCAN's conductance by at most 1.3%, its excess energy by 0.2% and its work function by 0.09 eV (2%). Two other settings matter more. ", "lab_check": "The conductance hasn't been checked against measurements. The work functions missed our check, on 24 clean faces of ten elements, in films of 1.5 nm or more, against Derry, Kern and Worth's recommended values (as arXiv:1902.07811 quotes them). On average r²SCAN's were 0.28 eV (5.9%) off, PBEsol's 0.20 eV (4.2%) and RPBE's 0.41 eV (8.7%), mostly too low, where our mark was 5%. Their changes between faces were 38 to 43% off, against a mark of 35%, though about 89% had the right sign.", "results": {"r²SCAN": {"ballistic_conductance_along": {"[110]": {"in_quanta_of_2e2_over_h": 15.5, "per_area_of_the_cross_section_per_fOhm_m2": 0.876, "the_bulk's_per_fOhm_m2": 0.907, "over_the_bulk's": 0.966, "quanta_with_the_chemical_potential_shifted_by_eV": {"-0.2": 16.9, "-0.1": 16.2, "+0.1": 16.5, "+0.2": 16.2}, "conductivity_over_the_bulk's_if_all_states_had_one_lifetime": 0.851}}, "density_of_states_at_the_chemical_potential_per_eV_and_atom_of_the_conductor": 0.265, "the_bulk's_density_of_states": 0.258, "work_function_eV": 4.27, "excess_energy_eV_per_atom": 0.336, "excess_energy_per_nominal_surface_J_m2": 1.03}, "PBEsol": {"lengths_scaled_by": 0.9872, "ballistic_conductance_along": {"[110]": {"in_quanta_of_2e2_over_h": 16.1, "per_area_of_the_cross_section_per_fOhm_m2": 0.932, "the_bulk's_per_fOhm_m2": 0.925, "over_the_bulk's": 1.01, "quanta_with_the_chemical_potential_shifted_by_eV": {"-0.2": 16.8, "-0.1": 16.1, "+0.1": 16.1, "+0.2": 15.9}, "conductivity_over_the_bulk's_if_all_states_had_one_lifetime": 0.886}}, "density_of_states_at_the_chemical_potential_per_eV_and_atom_of_the_conductor": 0.274, "the_bulk's_density_of_states": 0.262, "work_function_eV": 4.42, "excess_energy_eV_per_atom": 0.359, "excess_energy_per_nominal_surface_J_m2": 1.13}, "RPBE": {"lengths_scaled_by": 1.0253, "ballistic_conductance_along": {"[110]": {"in_quanta_of_2e2_over_h": 16.7, "per_area_of_the_cross_section_per_fOhm_m2": 0.899, "the_bulk's_per_fOhm_m2": 0.867, "over_the_bulk's": 1.04, "quanta_with_the_chemical_potential_shifted_by_eV": {"-0.2": 16.9, "-0.1": 16.8, "+0.1": 16.8, "+0.2": 16.2}, "conductivity_over_the_bulk's_if_all_states_had_one_lifetime": 0.964}}, "density_of_states_at_the_chemical_potential_per_eV_and_atom_of_the_conductor": 0.294, "the_bulk's_density_of_states": 0.284, "work_function_eV": 4.11, "excess_energy_eV_per_atom": 0.214, "excess_energy_per_nominal_surface_J_m2": 0.62}, "PBEsol+SOC": {"lengths_scaled_by": 0.9872, "ballistic_conductance_along": {"[110]": {"in_quanta_of_2e2_over_h": 16.0, "per_area_of_the_cross_section_per_fOhm_m2": 0.928, "the_bulk's_per_fOhm_m2": 0.925, "over_the_bulk's": 1.0, "quanta_with_the_chemical_potential_shifted_by_eV": {"-0.2": 16.8, "-0.1": 16.1, "+0.1": 16.1, "+0.2": 16.0}, "conductivity_over_the_bulk's_if_all_states_had_one_lifetime": 0.878}}, "density_of_states_at_the_chemical_potential_per_eV_and_atom_of_the_conductor": 0.275, "the_bulk's_density_of_states": 0.263}}, "agreement_on_the_conductance_per_area": {"[110]": {"range_across_methods_as_percent_of_their_mean": 6, "it_is": "above the bulk's in some methods, and below it in others"}}, "inside_the_wire": {"about": "In r²SCAN. The shares of the conductance along [110] weigh each state by its projections on the atoms' spheres, which favour d orbitals.", "a_bond_joins_atoms_of_the_ideal_cut_within_A": 3.48, "percent_of_the_bulk's_bonds_lost": 20, "mean_change_in_a_bond's_length_percent": -0.8, "widest_distance_across_between_nuclei_A": 12.4, "percent_of_atoms_that_lost_a_bond": 61, "percent_of_the_conductance_on_those": 62}, "structure_in_r²SCAN": {"repeat_A": [[2.9027, 0.0, 0.0]], "currents'_directions": {"[110]": [1.0, 0.0, 0.0]}, "atoms_A": [["Ag", 0.0, 5.925, 10.262], ["Ag", 1.451, 6.76, 12.629], ["Ag", 1.451, 5.09, 7.896], ["Ag", 1.451, 8.434, 10.261], ["Ag", 1.451, 3.416, 10.263], ["Ag", 0.0, 4.275, 12.595], ["Ag", 0.0, 7.575, 7.93], ["Ag", 0.0, 9.237, 12.605], ["Ag", 0.0, 2.613, 7.92], ["Ag", 1.451, 5.114, 15.007], ["Ag", 1.451, 10.128, 7.917], ["Ag", 1.451, 1.722, 12.608], ["Ag", 1.451, 6.736, 5.518], ["Ag", 0.0, 7.563, 15.024], ["Ag", 0.0, 4.287, 5.5], ["Ag", 0.0, 10.96, 10.22], ["Ag", 0.0, 0.89, 10.305], ["Ag", 0.0, 2.669, 14.866], ["Ag", 0.0, 9.181, 5.659], ["Ag", 1.451, 11.659, 12.564], ["Ag", 1.451, 0.191, 7.961], ["Ag", 1.451, 10.005, 14.902], ["Ag", 1.451, 1.845, 5.622]]}, "run_times": ["r²SCAN relaxation of a bulk crystal, in VASP (1 atoms): 16 s on 16 vCPUs (Intel Xeon).", "r²SCAN bands of a bulk crystal, in VASP (1 atoms): 154 s on 16 vCPUs (AMD EPYC).", "PBEsol relaxation of a bulk crystal, in VASP, 2 runs (1 atoms): 5 to 8 s each on 16 vCPUs (Intel Xeon).", "PBEsol bands of a bulk crystal, in VASP (1 atoms): 69 s on 16 vCPUs (AMD EPYC).", "RPBE relaxation of a bulk crystal, in VASP, 2 runs (1 atoms): 6 to 12 s each on 16 vCPUs (Intel Xeon).", "RPBE bands of a bulk crystal, in VASP (1 atoms): 113 s on 16 vCPUs (Intel Xeon).", "PBEsol bands with spin–orbit coupling of a bulk crystal, in VASP (1 atoms): 325 s on 16 vCPUs (Intel Xeon).", "PBEsol relaxation of a wire, in VASP, 2 runs (23 atoms): 377 to 396 s each on 32 vCPUs (AMD EPYC).", "r²SCAN relaxation of a wire, in VASP (23 atoms): 727 s on 32 vCPUs (Intel Xeon).", "r²SCAN single point of a wire, in VASP, 4 runs (23 atoms): 592 to 1,042 s each on 32 vCPUs (AMD EPYC, Intel Xeon).", "r²SCAN bands of a wire, in VASP (23 atoms): 1,803 s on 32 vCPUs (AMD EPYC).", "r²SCAN single point of a bulk crystal, in VASP (1 atoms): 159 s on 16 vCPUs (AMD EPYC).", "PBEsol bands of a wire, in VASP (23 atoms): 706 s on 32 vCPUs (Intel Xeon).", "PBEsol single point of a bulk crystal, in VASP (1 atoms): 32 s on 16 vCPUs (AMD EPYC).", "RPBE bands of a wire, in VASP (23 atoms): 1,513 s on 32 vCPUs (AMD EPYC).", "RPBE single point of a bulk crystal, in VASP (1 atoms): 54 s on 16 vCPUs (Intel Xeon).", "PBEsol bands with spin–orbit coupling of a wire, in VASP (23 atoms): 3,904 s on 32 vCPUs (AMD EPYC)."]}